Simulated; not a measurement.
{"formula": "CsLiNpS3", "space_group": "Cmcm", "property": "refractive index and optical absorption", "method": {"name": "r²SCAN+rVV10 by independent particles, moved to HSE06's gap, without excitons, local fields, phonons or spin–orbit coupling", "program": "dft", "known_error": "We have no test on magnets, and in our tests on 54 other crystals with direct gaps over 1.2 eV, it missed the refractive index measured below the gap by 3% on average."}, "notes": ["Spin–orbit coupling, which is left out, splits a partly filled f shell, and may change the gap and this spectrum markedly.", "The onsets share the error of HSE06's gap. We have no test on such magnets, and in our tests on four magnetic dioxides of actinides HSE06 missed the measured gap by 0.3 eV on average.", "The remaining notes are on the crystal's structure and ground state.", "A partly filled 5f shell has several states in r²SCAN, and a calculation can end in one that is up to 0.1 eV per atom above the lowest, with another gap and another ranking of the magnetic orders.", "The ground state's moments on neptunium are the spins alone, without the orbital moments that spin–orbit coupling brings. The real moments on neptunium, and their order, may be quite different, or they may vanish.", "r²SCAN puts the filled 5f levels of neptunium too high and the empty ones too low, so the real gap may be much wider than r²SCAN's.", "With spin–orbit coupling a gap in r²SCAN+rVV10 is usually too narrow, so it needn't be nearer the real one than the gap without.", "r²SCAN+rVV10 can choose the wrong magnetic order, or give one to a crystal that really has none."], "caution": "Some of these results are doubtful; see the notes after them.", "structure": {"cell": {"a": 4.087, "b": 14.837, "c": 10.527}, "sites": [["Cs", "4c", 0, 0.2617, 0.25], ["Li", "4c", 0, 0.5408, 0.25], ["Np", "4a", 0, 0, 0], ["S", "4c", 0, 0.9553, 0.25], ["S", "8f", 0, 0.385, 0.5482]], "relaxed_in": "r²SCAN+rVV10", "starting_structure": "a calculated one from the Open Quantum Materials Database"}, "values": {"refractive_index_at_long_wavelengths": 2.16, "electronic_permittivity": 4.68, "refractive_index_at_589_nm": 2.27, "refractive_index_at_589_nm_by_polarisation": {"along a": 2.35, "along b": 2.12, "along c": 2.34}, "birefringence_at_long_wavelengths": 0.186, "birefringence_at_589_nm": 0.231, "abbe_number": null, "onset_of_direct_absorption_at_1_per_μm_eV": 2.91, "onset_above_band_gap_eV": 0.28, "onset_of_direct_absorption_at_10_per_μm_eV": 3.01, "direct_absorption_at_589_nm_per_μm": 0, "efficiency_of_an_ideal_solar_cell_0.5_μm_thick_by_direct_absorption_percent": 5.3}, "ground_state": {"method": "r²SCAN+rVV10", "program": "dft", "energy_above_hull_meV_per_atom": 0, "magnetic_order": "antiferromagnetic"}, "notes_on_the_results": {"notes": ["Every transition is moved up by 1.48 eV, which makes the least direct gap 2.69 eV, as in HSE06. The band gap in HSE06 is 2.63 eV, and without phonons nothing is absorbed between the two.", "The transition across r²SCAN+rVV10's least direct gap is forbidden or nearly so: its Kane energy 2|p|²/m is under 0.01 eV. The first transition at that point whose mean Kane energy is 1 eV or more lies 1.68 eV higher.", "Some polarisation reaches 1 per μm at 2.89 eV, and at 3.03 eV all of them do, a spread of 0.13 eV. By axis, it is first reached at 3.00 eV along a, 3.03 eV along b and 2.89 eV along c.", "Up to 10 eV, the mean ε₂, smoothed by 0.1 eV, has 5 peaks, of which the lowest in energy and the most prominent are 1.1 at 3.1 eV, 5.0 at 5.9 eV, 4.6 at 7.1 eV and 5.2 at 9.5 eV.", "The mean index rises by 0.1060 from 656 to 486 nm, for an Abbe number of 12.0, which doesn't count, since the crystal absorbs at or near those wavelengths.", "Sunlight (AM1.5G) offers 4.8 mA/cm² above the band gap of 2.63 eV, of which a film 500 nm thick on a mirror, with no reflection at its front, absorbs 2.5 by direct transitions. With only the radiative loss of a perfect absorber with that gap, a film's efficiency would be 5.3%. That is as uncertain as the absorption near the edge.", "The shift exceeds the gap that it corrects, so the strength of the absorption near the edge is uncertain. Where that absorption is strong, the index is uncertain too, even at long wavelengths. In a magnet one shift for all transitions is crude, and those within an ion's own shell, which colour many such crystals, are missing. With Np, spin–orbit coupling could lower the edge by anything from almost nothing to about 1.2 eV, and no value from this spectrum is corrected for that. If p, d or f levels of Np form a band edge, spin–orbit coupling mixes them, which can brighten a weak or forbidden transition, though not one that parity forbids, and can shrink the spread between polarisations. r²SCAN+rVV10 misplaces the f levels of Np, so the transitions from or to them are unreliable."]}, "run_times": {"this_property": ["HSE06 single point with band energies, 2 runs (24 atoms, 12 k-points, bands at 8 k-points, spin-polarised): 12 to 28 min each on 32 vCPUs (Intel Xeon).", "PBEsol+U single point, 2 runs (24 atoms, 4 k-points, spin-polarised): 18 s to 3.3 min each on 4 vCPUs (Intel Xeon).", "PBEsol+U search for the lowest filling of the orbitals (24 atoms, 4 k-points, spin-polarised, light settings): 10 min on 4 vCPUs (Intel Xeon).", "r²SCAN+rVV10 single point with independent-particle optics, 2 runs (24 atoms, 60 k-points, spin-polarised): 10 min (1 k-point for the optics, 85 empty bands) and 65 min (163 empty bands, k·p interpolation between the k-points) on 16 vCPUs (Intel Xeon).", "Together these used 42 vCPU-hours."]}}